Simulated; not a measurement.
{"formula": "La12Ga5Al", "space_group": "Immm", "property": "orbital make-up of the electronic states", "method": {"name": "r²SCAN, with Löwdin's projections of the states", "program": "our DFT code", "known_error": "In our tests on 61 crystals, our DFT code and VASP agreed within 0.05 eV on a centre and 1 point on a share nine times in ten, but another choice of orbitals often changes a share by 10 to 60% of itself, and typically moves a centre by 0.1 eV, or by 0.3 for an early metal's d and 0.7 for a metal's p."}, "notes": ["Our DFT code projects the states on free atoms' orbitals, made orthogonal by Löwdin's method, and our own script averages over energy, so counts and shares are approximate.", "A shell's centre is the mean energy of the middle 80% of its filled states, over all its element's atoms, and its marks are the means around their 10% and 90% points. Its count includes its share of the bonds, so a formally empty shell has one too.", "Energies are from the Fermi level, and states are counted down to −12 eV, or −17 for La 5d, Ga 4s, Ga 4p and Al 3p. A shell may have gaps between its marks, so its centre is a mean and needn't be a level. Weight in a distant band can pull a mark far out, and the centre too.", "Densities of states are of both spins, and are converged to about 5%, except beside narrow peaks and in dips. Those at the Fermi level are averaged over about 0.1 eV, so beside a steep edge they take in its tail.", "The rest of the states lies in shells that aren't named, such as most elements' outer s, or in no orbital, as between the atoms. Most metals' empty p shells aren't projected on, so their neighbours' counts and shares take in part of that weight.", "The d shell of La is wide enough to take in part of the neighbours' states, so its weight in the filled states and at the Fermi level can be too high.", "The f shell of La is empty in the free atom, so its count is mixed in from other states, and its weight in the filled states and at the Fermi level depends much on the projection."], "caution": "The crystal's structure or ground state is in some doubt; see the notes after the results.", "values": {"filled_shells": {"La 5d": {"electrons_per_atom": 2.1, "centre_eV": -1.14, "lower_mark_eV": -4.0, "upper_mark_eV": -0.2}, "La 4f": {"electrons_per_atom": 0.1, "centre_eV": -0.73, "lower_mark_eV": -2.6, "upper_mark_eV": -0.1}, "Ga 4s": {"electrons_per_atom": 1.2, "centre_eV": -5.76, "lower_mark_eV": -6.8, "upper_mark_eV": -4.0}, "Ga 4p": {"electrons_per_atom": 2.1, "centre_eV": -1.25, "lower_mark_eV": -3.0, "upper_mark_eV": -0.3}, "Al 3p": {"electrons_per_atom": 2.3, "centre_eV": -1.08, "lower_mark_eV": -2.1, "upper_mark_eV": -0.3}}, "states_at_the_fermi_level_per_eV_per_atom": 0.89, "mean_states_per_eV_per_atom_in_ranges_from_the_fermi_level": {"−1.5 to 0 eV": 1.12, "−0.3 to 0 eV": 1.14, "0 to 0.3 eV": 0.9, "0 to 1.5 eV": 1.29}, "shares_at_the_fermi_level_percent": {"La 5d": 67, "Ga 4p": 14, "La 4f": 6, "Al 3p": 3, "Ga 4s": 1, "the rest": 10}, "states_at_the_fermi_level_per_eV_per_atom_of_its_element": {"La 5d": 0.89, "La 4f": 0.085, "Ga 4s": 0.017, "Ga 4p": 0.44, "Al 3p": 0.46}}, "structure": {"cell": {"a": 10.117, "b": 10.398, "c": 10.894}, "sites": [["La", "8l", 0, 0.1943, 0.2456], ["La", "8m", 0.2951, 0, 0.3296], ["La", "8n", 0.2697, 0.1721, 0], ["Ga", "2a", 0, 0, 0], ["Ga", "4g", 0, 0.3527, 0], ["Ga", "4j", 0.5, 0, 0.1184], ["Al", "2c", 0.5, 0.5, 0]], "relaxed_in": "r²SCAN", "starting_structure": "a calculated one from the Alexandria database"}, "ground_state": {"method": "r²SCAN", "program": "our DFT code", "energy_above_hull_meV_per_atom": 51, "magnetic_order": "ferromagnetic", "kind_of_order_is_decided_in_this_method": false}, "notes_on_the_results": {"notes": ["Within 1.5 eV of the Fermi level the density of states, per eV and atom and averaged over about 0.1 eV, is highest (1.73) at the upper end of that range. Within 1.5 eV of the Fermi level it is lowest (0.84) at the lower end of that range.", "The remaining notes are on the crystal's structure and ground state.", "The magnetic order is undecided, since the lowest states are too close to rank with confidence. DFT often gives a metal weak moments that the real one lacks, so this one's may not be real."]}, "run_times": {"this_property": ["Our DFT code, r²SCAN single point with density of states (18 atoms, 5×5×5 k-mesh, 9×9×9 k-mesh for the density of states, spin-polarised): 2.7 min on 16 vCPUs (AMD EPYC)."]}}